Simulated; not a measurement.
{"material": "amorphous Al₀.₇Ta₀.₃O₁.₈ on 4H-SiC", "family": "amorphous insulators on GaN and silicon carbide", "design": {"channel": "4H-SiC", "host": "Al", "guest": "Ta", "share": 0.3, "nitrogen": 0}, "what": "one periodic stack of amorphous Al₀.₇Ta₀.₃O₁.₈ and 4H-SiC(0001), with two interfaces", "formula": "Al28Ta12C120H24O84Si120", "method": "Quenched from the melt with the learned potential PET-MAD, and partly relaxed in r²SCAN with the channel's inner planes held. The barriers use this stack's line-up, HSE06 edges for the channel, and dielectric-dependent PBE0 edges for the vibrating glass. The channel is two mirrored halves, whose backs are capped with hydrogen and face each other across a gap.", "check_against_measurements": {"summary": "Barriers for holes were compared with 18 photoemission values from three groups, mostly of simple oxides on GaN. A change of insulator within one group's values was 0.63 eV off, against 1.03 eV for predicting no change, but among the metal oxides alone it was hardly better than predicting no change. Barriers for electrons failed the same check (1.6 eV off, no better than no change), and oxynitrides, the interface's own dipole and the other properties are unchecked.", "properties": {"barrier for holes": {"bar": "missed, with an error in a change of 0.63 eV, where 0.5 was allowed and predicting no change gives 1.03", "least_change_taken_as_resolved": "0.65 eV"}}, "failed": {"barrier for electrons": "an error in a change of 1.63 eV, against a bar of 0.50 and 1.60 for predicting no change"}}, "known_limit": "Against 12 measured cases on GaN and SiC, ten of this method's conduction edges were within about 0.8 eV, as often high as low. MgO's was about 3 eV too low, and that of an oxide of Al and Ti 1.5 eV too high. So a change in the barrier for electrons between insulators was no better than predicting none.", "caveats": ["By our own rule, a cell is partly crystallised if its cations' strongest Bragg peak is over half a perfect crystal's. Glassy ones have 0.15 to 0.4 of it, and some lie between.", "The hybrid's gaps of these glasses can miss those of real films by about 2 eV either way. Silica's is 9.9 eV against a measured 8.9 (Afanas'ev and Stesmans, 2000), and MgO's barriers on GaN are 2.3 eV for holes and 0.1 for electrons, against a measured 1.2 and 2.8 (Supardan and colleagues, 2019)."], "against_photoemission": "This very pair wasn't compared. In the check's Al₂O₃ on 4H-SiC, the insulator's conduction edge over the channel's valence edge is 0.82 eV below one group's measured value, and the barrier for holes is 0.71 eV above one group's measured value. This design may miss by another amount.", "quench_ps": 13.8, "partly_crystallised": false, "strongest_bragg_peak_of_the_cations": 0.183, "barriers_ev": {"electrons": 0.449, "holes": 3.057}, "r2scan_gap_at_one_k_point_ev": 1.758, "largest_force_left_ev_angstrom": 0.309, "structure_from_learned_potential": {"lattice_angstrom": [[9.228, 5.328, 0.0], [-9.228, 5.328, 0.0], [0.0, 0.0, 46.318]], "sites_fractional": [["Si", 0.005, 0.5077, 0.5935], ["Si", 0.1673, 0.8382, 0.5903], ["Si", 0.0001, 0.0065, 0.5927], ["Si", 0.1685, 0.3418, 0.5937], ["Si", 0.336, 0.6731, 0.5915], ["Si", 0.3329, 0.1701, 0.5931], ["Si", 0.5043, 0.5058, 0.5918], ["Si", 0.6694, 0.841, 0.5912], ["Si", 0.497, 0.0031, 0.5927], ["Si", 0.6681, 0.3375, 0.5915], ["Si", 0.8372, 0.6734, 0.5901], ["Si", 0.8281, 0.1644, 0.5931], ["C", 0.1687, 0.6707, 0.5777], ["C", 0.3335, 0.0043, 0.5781], ["C", 0.1679, 0.174, 0.5794], ["C", 0.3352, 0.5047, 0.5787], ["C", 0.5015, 0.8387, 0.5783], ["C", 0.5009, 0.3367, 0.5786], ["C", 0.6699, 0.6731, 0.5776], ["C", 0.8344, 0.0039, 0.5775], ["C", 0.6644, 0.169, 0.5785], ["C", 0.8369, 0.5046, 0.5787], ["C", 0.0018, 0.8397, 0.5775], ["C", 0.9987, 0.3363, 0.5803], ["Si", 0.1668, 0.6669, 0.5373], ["Si", 0.3336, 0.0009, 0.5375], ["Si", 0.1668, 0.1684, 0.5382], ["Si", 0.3333, 0.5004, 0.5378], ["Si", 0.5002, 0.8343, 0.5375], ["Si", 0.4998, 0.3335, 0.5377], ["Si", 0.6672, 0.6679, 0.5372], ["Si", 0.8336, 0.0006, 0.5374], ["Si", 0.666, 0.1667, 0.5378], ["Si", 0.8342, 0.5005, 0.5376], ["Si", 0.0002, 0.8347, 0.5371], ["Si", 0.9997, 0.3336, 0.5384], ["C", 0.1667, 0.5, 0.5238], ["C", 0.3333, 0.8333, 0.5238], ["C", 0.1667, 1.0, 0.5238], ["C", 0.3333, 0.3333, 0.5238], ["C", 0.5, 0.6667, 0.5238], ["C", 0.5, 0.1667, 0.5238], ["C", 0.6667, 0.5, 0.5238], ["C", 0.8333, 0.8333, 0.5238], ["C", 0.6667, 1.0, 0.5238], ["C", 0.8333, 0.3333, 0.5238], ["C", 0.0, 0.6667, 0.5238], ["C", 0.0, 0.1667, 0.5238], ["Si", 0.1667, 0.5, 0.4829], ["Si", 0.3333, 0.8333, 0.4829], ["Si", 0.1667, 1.0, 0.4829], ["Si", 0.3333, 0.3333, 0.4829], ["Si", 0.5, 0.6667, 0.4829], ["Si", 0.5, 0.1667, 0.4829], ["Si", 0.6667, 0.5, 0.4829], ["Si", 0.8333, 0.8333, 0.4829], ["Si", 0.6667, 1.0, 0.4829], ["Si", 0.8333, 0.3333, 0.4829], ["Si", 0.0, 0.6667, 0.4829], ["Si", 0.0, 0.1667, 0.4829], ["C", 0.1667, 0.6667, 0.4693], ["C", 0.3333, 0.0, 0.4693], ["C", 0.1667, 0.1667, 0.4693], ["C", 0.3333, 0.5, 0.4693], ["C", 0.5, 0.8333, 0.4693], ["C", 0.5, 0.3333, 0.4693], ["C", 0.6667, 0.6667, 0.4693], ["C", 0.8333, 0.0, 0.4693], ["C", 0.6667, 0.1667, 0.4693], ["C", 0.8333, 0.5, 0.4693], ["C", 0.0, 0.8333, 0.4693], ["C", 0.0, 0.3333, 0.4693], ["Si", 0.1667, 0.6667, 0.4286], ["Si", 0.3333, 0.0, 0.4286], ["Si", 0.1667, 0.1667, 0.4286], ["Si", 0.3333, 0.5, 0.4286], ["Si", 0.5, 0.8333, 0.4286], ["Si", 0.5, 0.3333, 0.4286], ["Si", 0.6667, 0.6667, 0.4286], ["Si", 0.8333, 0.0, 0.4286], ["Si", 0.6667, 0.1667, 0.4286], ["Si", 0.8333, 0.5, 0.4286], ["Si", 0.0, 0.8333, 0.4286], ["Si", 0.0, 0.3333, 0.4286], ["C", 1.0, 0.5, 0.4151], ["C", 0.1667, 0.8333, 0.4151], ["C", 0.0, 0.0, 0.4151], ["C", 0.1667, 0.3333, 0.4151], ["C", 0.3333, 0.6667, 0.4151], ["C", 0.3333, 0.1667, 0.4151], ["C", 0.5, 0.5, 0.4151], ["C", 0.6667, 0.8333, 0.4151], ["C", 0.5, 1.0, 0.4151], ["C", 0.6667, 0.3333, 0.4151], ["C", 0.8333, 0.6667, 0.4151], ["C", 0.8333, 0.1667, 0.4151], ["Si", 1.0, 0.5, 0.3742], ["Si", 0.1667, 0.8333, 0.3742], ["Si", 0.0, 0.0, 0.3742], ["Si", 0.1667, 0.3333, 0.3742], ["Si", 0.3333, 0.6667, 0.3742], ["Si", 0.3333, 0.1667, 0.3742], ["Si", 0.5, 0.5, 0.3742], ["Si", 0.6667, 0.8333, 0.3742], ["Si", 0.5, 1.0, 0.3742], ["Si", 0.6667, 0.3333, 0.3742], ["Si", 0.8333, 0.6667, 0.3742], ["Si", 0.8333, 0.1667, 0.3742], ["C", 0.1667, 0.6667, 0.3606], ["C", 0.3333, 0.0, 0.3606], ["C", 0.1667, 0.1667, 0.3606], ["C", 0.3333, 0.5, 0.3606], ["C", 0.5, 0.8333, 0.3606], ["C", 0.5, 0.3333, 0.3606], ["C", 0.6667, 0.6667, 0.3606], ["C", 0.8333, 0.0, 0.3606], ["C", 0.6667, 0.1667, 0.3606], ["C", 0.8333, 0.5, 0.3606], ["C", 0.0, 0.8333, 0.3606], ["C", 0.0, 0.3333, 0.3606], ["H", 0.1667, 0.6667, 0.3375], ["H", 0.3333, 0.0, 0.3375], ["H", 0.1667, 0.1667, 0.3375], ["H", 0.3333, 0.5, 0.3375], ["H", 0.5, 0.8333, 0.3375], ["H", 0.5, 0.3333, 0.3375], ["H", 0.6667, 0.6667, 0.3375], ["H", 0.8333, 0.0, 0.3375], ["H", 0.6667, 0.1667, 0.3375], ["H", 0.8333, 0.5, 0.3375], ["H", 0.0, 0.8333, 0.3375], ["H", 0.0, 0.3333, 0.3375], ["Si", 0.001, 0.5015, 0.9997], ["Si", 0.1663, 0.8325, 0.0017], ["Si", 0.0026, 0.0027, 0.0008], ["Si", 0.1646, 0.3312, 0.0006], ["Si", 0.3327, 0.6631, 0.002], ["Si", 0.3385, 0.1689, 0.9983], ["Si", 0.4955, 0.5008, 0.9988], ["Si", 0.6711, 0.8332, 0.9991], ["Si", 0.4954, 0.9984, 0.9975], ["Si", 0.6752, 0.3342, 0.9971], ["Si", 0.8341, 0.6685, 0.0004], ["Si", 0.8314, 0.1674, 0.0015], ["C", 0.1659, 0.6658, 0.0143], ["C", 0.3329, 0.0012, 0.0134], ["C", 0.171, 0.1683, 0.0132], ["C", 0.3302, 0.4966, 0.0147], ["C", 0.5015, 0.8339, 0.0121], ["C", 0.5052, 0.3356, 0.0111], ["C", 0.6652, 0.665, 0.0134], ["C", 0.8349, 0.0018, 0.014], ["C", 0.6631, 0.1641, 0.0128], ["C", 0.8357, 0.5016, 0.013], ["C", 0.0006, 0.8351, 0.014], ["C", 0.9997, 0.3348, 0.0138], ["Si", 0.166, 0.666, 0.0548], ["Si", 0.3336, 0.0008, 0.0541], ["Si", 0.168, 0.1671, 0.0542], ["Si", 0.3329, 0.4991, 0.0548], ["Si", 0.5009, 0.8341, 0.0537], ["Si", 0.5014, 0.3338, 0.0531], ["Si", 0.666, 0.666, 0.054], ["Si", 0.8332, 0.0001, 0.0544], ["Si", 0.6653, 0.166, 0.0538], ["Si", 0.8334, 0.4999, 0.054], ["Si", 0.0, 0.8338, 0.0546], ["Si", 0.0001, 0.3341, 0.0546], ["C", 0.1667, 0.5, 0.0678], ["C", 0.3333, 0.8333, 0.0678], ["C", 0.1667, 1.0, 0.0678], ["C", 0.3333, 0.3333, 0.0678], ["C", 0.5, 0.6667, 0.0678], ["C", 0.5, 0.1667, 0.0678], ["C", 0.6667, 0.5, 0.0678], ["C", 0.8333, 0.8333, 0.0678], ["C", 0.6667, 1.0, 0.0678], ["C", 0.8333, 0.3333, 0.0678], ["C", 0.0, 0.6667, 0.0678], ["C", 0.0, 0.1667, 0.0678], ["Si", 0.1667, 0.5, 0.1087], ["Si", 0.3333, 0.8333, 0.1087], ["Si", 0.1667, 1.0, 0.1087], ["Si", 0.3333, 0.3333, 0.1087], ["Si", 0.5, 0.6667, 0.1087], ["Si", 0.5, 0.1667, 0.1087], ["Si", 0.6667, 0.5, 0.1087], ["Si", 0.8333, 0.8333, 0.1087], ["Si", 0.6667, 1.0, 0.1087], ["Si", 0.8333, 0.3333, 0.1087], ["Si", 0.0, 0.6667, 0.1087], ["Si", 0.0, 0.1667, 0.1087], ["C", 0.1667, 0.6667, 0.1223], ["C", 0.3333, 0.0, 0.1223], ["C", 0.1667, 0.1667, 0.1223], ["C", 0.3333, 0.5, 0.1223], ["C", 0.5, 0.8333, 0.1223], ["C", 0.5, 0.3333, 0.1223], ["C", 0.6667, 0.6667, 0.1223], ["C", 0.8333, 0.0, 0.1223], ["C", 0.6667, 0.1667, 0.1223], ["C", 0.8333, 0.5, 0.1223], ["C", 0.0, 0.8333, 0.1223], ["C", 0.0, 0.3333, 0.1223], ["Si", 0.1667, 0.6667, 0.1631], ["Si", 0.3333, 0.0, 0.1631], ["Si", 0.1667, 0.1667, 0.1631], ["Si", 0.3333, 0.5, 0.1631], ["Si", 0.5, 0.8333, 0.1631], ["Si", 0.5, 0.3333, 0.1631], ["Si", 0.6667, 0.6667, 0.1631], ["Si", 0.8333, 0.0, 0.1631], ["Si", 0.6667, 0.1667, 0.1631], ["Si", 0.8333, 0.5, 0.1631], ["Si", 0.0, 0.8333, 0.1631], ["Si", 0.0, 0.3333, 0.1631], ["C", 1.0, 0.5, 0.1766], ["C", 0.1667, 0.8333, 0.1766], ["C", 0.0, 0.0, 0.1766], ["C", 0.1667, 0.3333, 0.1766], ["C", 0.3333, 0.6667, 0.1766], ["C", 0.3333, 0.1667, 0.1766], ["C", 0.5, 0.5, 0.1766], ["C", 0.6667, 0.8333, 0.1766], ["C", 0.5, 1.0, 0.1766], ["C", 0.6667, 0.3333, 0.1766], ["C", 0.8333, 0.6667, 0.1766], ["C", 0.8333, 0.1667, 0.1766], ["Si", 1.0, 0.5, 0.2174], ["Si", 0.1667, 0.8333, 0.2174], ["Si", 0.0, 0.0, 0.2174], ["Si", 0.1667, 0.3333, 0.2174], ["Si", 0.3333, 0.6667, 0.2174], ["Si", 0.3333, 0.1667, 0.2174], ["Si", 0.5, 0.5, 0.2174], ["Si", 0.6667, 0.8333, 0.2174], ["Si", 0.5, 1.0, 0.2174], ["Si", 0.6667, 0.3333, 0.2174], ["Si", 0.8333, 0.6667, 0.2174], ["Si", 0.8333, 0.1667, 0.2174], ["C", 0.1667, 0.6667, 0.2311], ["C", 0.3333, 0.0, 0.2311], ["C", 0.1667, 0.1667, 0.2311], ["C", 0.3333, 0.5, 0.2311], ["C", 0.5, 0.8333, 0.2311], ["C", 0.5, 0.3333, 0.2311], ["C", 0.6667, 0.6667, 0.2311], ["C", 0.8333, 0.0, 0.2311], ["C", 0.6667, 0.1667, 0.2311], ["C", 0.8333, 0.5, 0.2311], ["C", 0.0, 0.8333, 0.2311], ["C", 0.0, 0.3333, 0.2311], ["H", 0.1667, 0.6667, 0.2542], ["H", 0.3333, 0.0, 0.2542], ["H", 0.1667, 0.1667, 0.2542], ["H", 0.3333, 0.5, 0.2542], ["H", 0.5, 0.8333, 0.2542], ["H", 0.5, 0.3333, 0.2542], ["H", 0.6667, 0.6667, 0.2542], ["H", 0.8333, 0.0, 0.2542], ["H", 0.6667, 0.1667, 0.2542], ["H", 0.8333, 0.5, 0.2542], ["H", 0.0, 0.8333, 0.2542], ["H", 0.0, 0.3333, 0.2542], ["O", 0.5809, 0.102, 0.8895], ["O", 0.0241, 0.5332, 0.6288], ["Al", 0.103, 0.5982, 0.796], ["O", 0.1423, 0.9398, 0.8542], ["O", 0.0919, 0.4764, 0.6896], ["Ta", 0.5277, 0.4839, 0.8317], ["Al", 0.9168, 0.109, 0.8923], ["O", 0.6664, 0.6566, 0.9173], ["O", 0.0442, 0.2003, 0.7685], ["O", 0.3295, 0.7118, 0.7264], ["Al", 0.3008, 0.4802, 0.9448], ["O", 0.113, 0.7815, 0.7206], ["O", 0.2789, 0.0593, 0.9135], ["O", 0.2628, 0.8054, 0.92], ["Al", 0.3945, 0.1069, 0.766], ["Ta", 0.5656, 0.9469, 0.8636], ["Al", 0.9055, 0.2545, 0.8258], ["Al", 0.7489, 0.2082, 0.7116], ["O", 0.8486, 0.1859, 0.9659], ["O", 0.3309, 0.1644, 0.6274], ["O", 0.178, 0.3753, 0.6295], ["O", 0.3497, 0.3887, 0.9177], ["O", 0.6942, 0.3423, 0.7144], ["O", 0.0159, 0.4137, 0.8056], ["O", 0.1729, 0.6864, 0.8639], ["O", 0.765, 0.0226, 0.8693], ["Al", 0.3775, 0.2408, 0.9266], ["O", 0.2183, 0.0539, 0.7467], ["Ta", 0.6774, 0.2945, 0.8797], ["O", 0.712, 0.1962, 0.6742], ["O", 0.5297, 0.8553, 0.7714], ["O", 0.8022, 0.1505, 0.795], ["Ta", 0.0108, 0.7041, 0.6538], ["O", 0.2779, 0.7223, 0.8076], ["Al", 0.5029, 0.877, 0.7326], ["O", 0.9949, 0.0095, 0.627], ["O", 0.8124, 0.386, 0.9078], ["O", 0.7113, 0.336, 0.963], ["O", 0.6698, 0.8379, 0.6272], ["O", 0.8021, 0.2831, 0.8513], ["O", 0.4923, 0.2979, 0.7671], ["Al", 0.5338, 0.6151, 0.7], ["O", 0.6787, 0.6727, 0.6773], ["Ta", 0.821, 0.8017, 0.9367], ["Al", 0.272, 0.692, 0.893], ["Al", 0.6213, 0.0145, 0.7923], ["O", 0.3088, 0.6379, 0.967], ["O", 0.9052, 0.9526, 0.7304], ["O", 0.172, 0.8189, 0.9661], ["O", 0.9969, 0.847, 0.672], ["O", 0.2191, 0.5529, 0.9193], ["Ta", 0.6822, 0.3563, 0.6673], ["O", 0.8385, 0.681, 0.6264], ["O", 0.0354, 0.7067, 0.8102], ["Ta", 0.6535, 0.436, 0.7464], ["Ta", 0.1414, 0.6231, 0.7181], ["O", 0.2751, 0.0992, 0.8083], ["O", 0.7745, 0.3435, 0.7657], ["O", 0.9611, 0.2548, 0.9174], ["O", 0.1557, 0.8325, 0.6256], ["Al", 0.3776, 0.8975, 0.6594], ["O", 0.1529, 0.3209, 0.9641], ["O", 0.979, 0.8287, 0.9126], ["O", 0.6825, 0.0372, 0.727], ["O", 0.5788, 0.8939, 0.8235], ["Al", 0.2582, 0.9619, 0.7162], ["Ta", 0.1578, 0.1334, 0.839], ["Al", 0.3137, 0.9599, 0.9428], ["Al", 0.5294, 0.4986, 0.9033], ["O", 0.3322, 0.677, 0.6272], ["O", 0.4607, 0.4982, 0.9647], ["O", 0.7961, 0.6058, 0.7648], ["O", 0.0123, 0.1734, 0.8311], ["O", 0.2041, 0.7224, 0.671], ["O", 0.37, 0.5517, 0.6786], ["O", 0.0741, 0.538, 0.7577], ["Al", 0.4475, 0.7379, 0.8018], ["O", 0.4563, 0.5819, 0.8092], ["O", 0.8468, 0.6863, 0.9654], ["O", 0.4608, 0.7782, 0.8826], ["O", 0.7213, 0.5976, 0.8203], ["O", 0.8025, 0.1368, 0.627], ["O", 0.5065, 0.0883, 0.7935], ["Al", 0.6856, 0.0088, 0.6529], ["O", 0.3246, 0.0109, 0.6803], ["O", 0.5376, 0.5527, 0.8674], ["O", 0.4952, 0.3124, 0.6744], ["O", 0.9234, 0.284, 0.7261], ["Al", 0.199, 0.8115, 0.838], ["O", 0.5274, 0.5263, 0.6262], ["Al", 0.673, 0.6816, 0.6413], ["O", 0.0033, 0.015, 0.9655], ["Al", 0.1166, 0.9605, 0.8923], ["O", 0.1607, 0.1437, 0.6794], ["O", 0.5524, 0.5015, 0.7253], ["O", 0.9479, 0.8931, 0.79], ["Al", 0.4403, 0.1282, 0.8251], ["O", 0.4706, 0.9935, 0.9627], ["O", 0.0093, 0.5043, 0.9625], ["Al", 0.1773, 0.6598, 0.9463], ["Ta", 0.0317, 0.0269, 0.7599], ["O", 0.8653, 0.9942, 0.9222], ["O", 0.6777, 0.3453, 0.6271], ["O", 0.4884, 0.9927, 0.6281], ["Al", 0.7527, 0.9267, 0.7101], ["O", 0.5288, 0.9054, 0.676], ["O", 0.5402, 0.3355, 0.9037], ["O", 0.6957, 0.8337, 0.9647], ["O", 0.314, 0.3131, 0.8423], ["Al", 0.9975, 0.0162, 0.6644], ["Al", 0.9736, 0.149, 0.9471], ["Al", 0.8584, 0.3381, 0.9421], ["O", 0.4007, 0.9718, 0.8457], ["Al", 0.3198, 0.1683, 0.6646], ["O", 0.8267, 0.0007, 0.6762], ["Al", 0.8731, 0.7011, 0.7972], ["Ta", 0.9292, 0.3162, 0.7653], ["O", 0.5901, 0.775, 0.7202], ["Ta", 0.2203, 0.5299, 0.6559], ["O", 0.0777, 0.1023, 0.8802], ["O", 0.3445, 0.1605, 0.9622], ["O", 0.8581, 0.5375, 0.6734], ["O", 0.5531, 0.3005, 0.8423], ["O", 0.4118, 0.9943, 0.738]]}, "structure_after_r2scan": {"lattice_angstrom": [[9.228, 5.328, 0.0], [-9.228, 5.328, 0.0], [0.0, 0.0, 46.318]], "sites_fractional": [["Si", 0.0046, 0.5027, 0.5926], ["Si", 0.1645, 0.8329, 0.59], ["Si", 0.0005, 0.002, 0.5927], ["Si", 0.1678, 0.3364, 0.5924], ["Si", 0.3368, 0.6686, 0.591], ["Si", 0.3329, 0.165, 0.5934], ["Si", 0.5047, 0.5025, 0.5922], ["Si", 0.6708, 0.8374, 0.5904], ["Si", 0.4978, 0.998, 0.5928], ["Si", 0.668, 0.3324, 0.591], ["Si", 0.8367, 0.6694, 0.5906], ["Si", 0.8308, 0.1625, 0.5919], ["C", 0.1692, 0.6674, 0.5777], ["C", 0.3332, 0.9996, 0.5786], ["C", 0.1683, 0.1694, 0.5794], ["C", 0.336, 0.5009, 0.5786], ["C", 0.5021, 0.8349, 0.5782], ["C", 0.5005, 0.3331, 0.5791], ["C", 0.6698, 0.669, 0.5777], ["C", 0.8358, 0.001, 0.5772], ["C", 0.6645, 0.1648, 0.5783], ["C", 0.8364, 0.5012, 0.5788], ["C", 0.0003, 0.8356, 0.5774], ["C", 0.9994, 0.3334, 0.5794], ["Si", 0.167, 0.6664, 0.5372], ["Si", 0.3336, 0.0001, 0.5377], ["Si", 0.1669, 0.1673, 0.5381], ["Si", 0.3338, 0.4998, 0.5376], ["Si", 0.5003, 0.8338, 0.5374], ["Si", 0.4995, 0.3329, 0.5379], ["Si", 0.6674, 0.6673, 0.5371], ["Si", 0.834, 0.0001, 0.5372], ["Si", 0.6656, 0.1657, 0.5376], ["Si", 0.8342, 0.5002, 0.5375], ["Si", 0.9996, 0.834, 0.5371], ["Si", 0.9997, 0.3332, 0.5379], ["C", 0.1667, 0.5, 0.5238], ["C", 0.3333, 0.8333, 0.5238], ["C", 0.1667, 1.0, 0.5238], ["C", 0.3333, 0.3333, 0.5238], ["C", 0.5, 0.6667, 0.5238], ["C", 0.5, 0.1667, 0.5238], ["C", 0.6667, 0.5, 0.5238], ["C", 0.8333, 0.8333, 0.5238], ["C", 0.6667, 1.0, 0.5238], ["C", 0.8333, 0.3333, 0.5238], ["C", 0.0, 0.6667, 0.5238], ["C", 0.0, 0.1667, 0.5238], ["Si", 0.1667, 0.5, 0.4829], ["Si", 0.3333, 0.8333, 0.4829], ["Si", 0.1667, 1.0, 0.4829], ["Si", 0.3333, 0.3333, 0.4829], ["Si", 0.5, 0.6667, 0.4829], ["Si", 0.5, 0.1667, 0.4829], ["Si", 0.6667, 0.5, 0.4829], ["Si", 0.8333, 0.8333, 0.4829], ["Si", 0.6667, 1.0, 0.4829], ["Si", 0.8333, 0.3333, 0.4829], ["Si", 0.0, 0.6667, 0.4829], ["Si", 0.0, 0.1667, 0.4829], ["C", 0.1667, 0.6667, 0.4693], ["C", 0.3333, 0.0, 0.4693], ["C", 0.1667, 0.1667, 0.4693], ["C", 0.3333, 0.5, 0.4693], ["C", 0.5, 0.8333, 0.4693], ["C", 0.5, 0.3333, 0.4693], ["C", 0.6667, 0.6667, 0.4693], ["C", 0.8333, 0.0, 0.4693], ["C", 0.6667, 0.1667, 0.4693], ["C", 0.8333, 0.5, 0.4693], ["C", 0.0, 0.8333, 0.4693], ["C", 0.0, 0.3333, 0.4693], ["Si", 0.1667, 0.6667, 0.4286], ["Si", 0.3333, 0.0, 0.4286], ["Si", 0.1667, 0.1667, 0.4286], ["Si", 0.3333, 0.5, 0.4286], ["Si", 0.5, 0.8333, 0.4286], ["Si", 0.5, 0.3333, 0.4286], ["Si", 0.6667, 0.6667, 0.4286], ["Si", 0.8333, 0.0, 0.4286], ["Si", 0.6667, 0.1667, 0.4286], ["Si", 0.8333, 0.5, 0.4286], ["Si", 0.0, 0.8333, 0.4286], ["Si", 0.0, 0.3333, 0.4286], ["C", 1.0, 0.5, 0.4151], ["C", 0.1667, 0.8333, 0.4151], ["C", 0.0, 0.0, 0.4151], ["C", 0.1667, 0.3333, 0.4151], ["C", 0.3333, 0.6667, 0.4151], ["C", 0.3333, 0.1667, 0.4151], ["C", 0.5, 0.5, 0.4151], ["C", 0.6667, 0.8333, 0.4151], ["C", 0.5, 1.0, 0.4151], ["C", 0.6667, 0.3333, 0.4151], ["C", 0.8333, 0.6667, 0.4151], ["C", 0.8333, 0.1667, 0.4151], ["Si", 1.0, 0.5, 0.3742], ["Si", 0.1667, 0.8333, 0.3742], ["Si", 0.0, 0.0, 0.3742], ["Si", 0.1667, 0.3333, 0.3742], ["Si", 0.3333, 0.6667, 0.3742], ["Si", 0.3333, 0.1667, 0.3742], ["Si", 0.5, 0.5, 0.3742], ["Si", 0.6667, 0.8333, 0.3742], ["Si", 0.5, 1.0, 0.3742], ["Si", 0.6667, 0.3333, 0.3742], ["Si", 0.8333, 0.6667, 0.3742], ["Si", 0.8333, 0.1667, 0.3742], ["C", 0.1667, 0.6667, 0.3606], ["C", 0.3333, 0.0, 0.3606], ["C", 0.1667, 0.1667, 0.3606], ["C", 0.3333, 0.5, 0.3606], ["C", 0.5, 0.8333, 0.3606], ["C", 0.5, 0.3333, 0.3606], ["C", 0.6667, 0.6667, 0.3606], ["C", 0.8333, 0.0, 0.3606], ["C", 0.6667, 0.1667, 0.3606], ["C", 0.8333, 0.5, 0.3606], ["C", 0.0, 0.8333, 0.3606], ["C", 0.0, 0.3333, 0.3606], ["H", 0.1667, 0.6667, 0.3375], ["H", 0.3333, 0.0, 0.3375], ["H", 0.1667, 0.1667, 0.3375], ["H", 0.3333, 0.5, 0.3375], ["H", 0.5, 0.8333, 0.3375], ["H", 0.5, 0.3333, 0.3375], ["H", 0.6667, 0.6667, 0.3375], ["H", 0.8333, 0.0, 0.3375], ["H", 0.6667, 0.1667, 0.3375], ["H", 0.8333, 0.5, 0.3375], ["H", 0.0, 0.8333, 0.3375], ["H", 0.0, 0.3333, 0.3375], ["Si", 0.9992, 0.5011, 0.001], ["Si", 0.1647, 0.8306, 0.0017], ["Si", 0.999, 0.0011, 0.9995], ["Si", 0.1628, 0.3295, 0.0007], ["Si", 0.3309, 0.6614, 0.0023], ["Si", 0.3347, 0.1653, 0.9984], ["Si", 0.4932, 0.4992, 0.9992], ["Si", 0.6678, 0.8298, 0.999], ["Si", 0.4939, 0.9958, 0.9976], ["Si", 0.6674, 0.3337, 0.999], ["Si", 0.8316, 0.6666, 0.0006], ["Si", 0.8307, 0.1677, 0.0001], ["C", 0.1647, 0.6649, 0.0147], ["C", 0.3315, 0.9992, 0.0133], ["C", 0.1676, 0.1653, 0.0127], ["C", 0.3282, 0.4952, 0.015], ["C", 0.4999, 0.8321, 0.0121], ["C", 0.4997, 0.3331, 0.0118], ["C", 0.6634, 0.6631, 0.0136], ["C", 0.8322, 0.0012, 0.0129], ["C", 0.6624, 0.1633, 0.0122], ["C", 0.833, 0.5001, 0.0135], ["C", 0.9992, 0.8346, 0.0133], ["C", 0.9976, 0.333, 0.0136], ["Si", 0.1658, 0.6659, 0.0551], ["Si", 0.3333, 0.0004, 0.0541], ["Si", 0.1673, 0.1663, 0.054], ["Si", 0.3324, 0.4987, 0.0549], ["Si", 0.5006, 0.8336, 0.0537], ["Si", 0.5, 0.3333, 0.0536], ["Si", 0.6656, 0.6656, 0.0541], ["Si", 0.8329, 0.0003, 0.054], ["Si", 0.6654, 0.1653, 0.0537], ["Si", 0.8331, 0.5, 0.0544], ["Si", 0.9999, 0.8341, 0.0543], ["Si", 0.9996, 0.3334, 0.0545], ["C", 0.1667, 0.5, 0.0678], ["C", 0.3333, 0.8333, 0.0678], ["C", 0.1667, 1.0, 0.0678], ["C", 0.3333, 0.3333, 0.0678], ["C", 0.5, 0.6667, 0.0678], ["C", 0.5, 0.1667, 0.0678], ["C", 0.6667, 0.5, 0.0678], ["C", 0.8333, 0.8333, 0.0678], ["C", 0.6667, 1.0, 0.0678], ["C", 0.8333, 0.3333, 0.0678], ["C", 0.0, 0.6667, 0.0678], ["C", 0.0, 0.1667, 0.0678], ["Si", 0.1667, 0.5, 0.1087], ["Si", 0.3333, 0.8333, 0.1087], ["Si", 0.1667, 1.0, 0.1087], ["Si", 0.3333, 0.3333, 0.1087], ["Si", 0.5, 0.6667, 0.1087], ["Si", 0.5, 0.1667, 0.1087], ["Si", 0.6667, 0.5, 0.1087], ["Si", 0.8333, 0.8333, 0.1087], ["Si", 0.6667, 1.0, 0.1087], ["Si", 0.8333, 0.3333, 0.1087], ["Si", 0.0, 0.6667, 0.1087], ["Si", 0.0, 0.1667, 0.1087], ["C", 0.1667, 0.6667, 0.1223], ["C", 0.3333, 0.0, 0.1223], ["C", 0.1667, 0.1667, 0.1223], ["C", 0.3333, 0.5, 0.1223], ["C", 0.5, 0.8333, 0.1223], ["C", 0.5, 0.3333, 0.1223], ["C", 0.6667, 0.6667, 0.1223], ["C", 0.8333, 0.0, 0.1223], ["C", 0.6667, 0.1667, 0.1223], ["C", 0.8333, 0.5, 0.1223], ["C", 0.0, 0.8333, 0.1223], ["C", 0.0, 0.3333, 0.1223], ["Si", 0.1667, 0.6667, 0.1631], ["Si", 0.3333, 0.0, 0.1631], ["Si", 0.1667, 0.1667, 0.1631], ["Si", 0.3333, 0.5, 0.1631], ["Si", 0.5, 0.8333, 0.1631], ["Si", 0.5, 0.3333, 0.1631], ["Si", 0.6667, 0.6667, 0.1631], ["Si", 0.8333, 0.0, 0.1631], ["Si", 0.6667, 0.1667, 0.1631], ["Si", 0.8333, 0.5, 0.1631], ["Si", 0.0, 0.8333, 0.1631], ["Si", 0.0, 0.3333, 0.1631], ["C", 1.0, 0.5, 0.1766], ["C", 0.1667, 0.8333, 0.1766], ["C", 0.0, 0.0, 0.1766], ["C", 0.1667, 0.3333, 0.1766], ["C", 0.3333, 0.6667, 0.1766], ["C", 0.3333, 0.1667, 0.1766], ["C", 0.5, 0.5, 0.1766], ["C", 0.6667, 0.8333, 0.1766], ["C", 0.5, 1.0, 0.1766], ["C", 0.6667, 0.3333, 0.1766], ["C", 0.8333, 0.6667, 0.1766], ["C", 0.8333, 0.1667, 0.1766], ["Si", 1.0, 0.5, 0.2174], ["Si", 0.1667, 0.8333, 0.2174], ["Si", 0.0, 0.0, 0.2174], ["Si", 0.1667, 0.3333, 0.2174], ["Si", 0.3333, 0.6667, 0.2174], ["Si", 0.3333, 0.1667, 0.2174], ["Si", 0.5, 0.5, 0.2174], ["Si", 0.6667, 0.8333, 0.2174], ["Si", 0.5, 1.0, 0.2174], ["Si", 0.6667, 0.3333, 0.2174], ["Si", 0.8333, 0.6667, 0.2174], ["Si", 0.8333, 0.1667, 0.2174], ["C", 0.1667, 0.6667, 0.2311], ["C", 0.3333, 0.0, 0.2311], ["C", 0.1667, 0.1667, 0.2311], ["C", 0.3333, 0.5, 0.2311], ["C", 0.5, 0.8333, 0.2311], ["C", 0.5, 0.3333, 0.2311], ["C", 0.6667, 0.6667, 0.2311], ["C", 0.8333, 0.0, 0.2311], ["C", 0.6667, 0.1667, 0.2311], ["C", 0.8333, 0.5, 0.2311], ["C", 0.0, 0.8333, 0.2311], ["C", 0.0, 0.3333, 0.2311], ["H", 0.1667, 0.6667, 0.2542], ["H", 0.3333, 0.0, 0.2542], ["H", 0.1667, 0.1667, 0.2542], ["H", 0.3333, 0.5, 0.2542], ["H", 0.5, 0.8333, 0.2542], ["H", 0.5, 0.3333, 0.2542], ["H", 0.6667, 0.6667, 0.2542], ["H", 0.8333, 0.0, 0.2542], ["H", 0.6667, 0.1667, 0.2542], ["H", 0.8333, 0.5, 0.2542], ["H", 0.0, 0.8333, 0.2542], ["H", 0.0, 0.3333, 0.2542], ["O", 0.6055, 0.087, 0.8924], ["O", 0.0232, 0.5231, 0.6284], ["Al", 0.0686, 0.5329, 0.7997], ["O", 0.1419, 0.8938, 0.8538], ["O", 0.0787, 0.4547, 0.6867], ["Ta", 0.5061, 0.446, 0.8328], ["Al", 0.9221, 0.078, 0.8895], ["O", 0.6644, 0.6418, 0.9161], ["O", 0.9836, 0.1247, 0.7641], ["O", 0.2872, 0.647, 0.7305], ["Al", 0.2996, 0.4709, 0.9454], ["O", 0.0843, 0.7161, 0.718], ["O", 0.2776, 0.0448, 0.9131], ["O", 0.2546, 0.7938, 0.9194], ["Al", 0.3533, 0.0446, 0.766], ["Ta", 0.5691, 0.9296, 0.864], ["Al", 0.8741, 0.1822, 0.8305], ["Al", 0.7414, 0.1686, 0.7116], ["O", 0.8503, 0.1945, 0.9632], ["O", 0.3306, 0.1532, 0.6279], ["O", 0.1735, 0.3638, 0.6282], ["O", 0.3496, 0.3763, 0.9187], ["O", 0.6874, 0.3059, 0.7138], ["O", 0.9834, 0.3476, 0.8079], ["O", 0.1595, 0.6478, 0.8659], ["O", 0.789, 0.0329, 0.8607], ["Al", 0.3725, 0.2259, 0.9265], ["O", 0.1764, 0.9891, 0.7438], ["Ta", 0.6821, 0.2757, 0.8812], ["O", 0.7144, 0.1707, 0.6737], ["O", 0.497, 0.8014, 0.7737], ["O", 0.7718, 0.093, 0.7988], ["Ta", 0.0168, 0.6897, 0.6543], ["O", 0.2438, 0.6733, 0.8105], ["Al", 0.4726, 0.8264, 0.7358], ["O", 0.9969, 0.0006, 0.6272], ["O", 0.8185, 0.3665, 0.9098], ["O", 0.6903, 0.3387, 0.9643], ["O", 0.6767, 0.8365, 0.6265], ["O", 0.7953, 0.2701, 0.8515], ["O", 0.4543, 0.2351, 0.7627], ["Al", 0.5121, 0.576, 0.6998], ["O", 0.6667, 0.6898, 0.6785], ["Ta", 0.8118, 0.7915, 0.9364], ["Al", 0.2709, 0.6762, 0.8942], ["Al", 0.594, 0.9625, 0.7933], ["O", 0.3055, 0.6336, 0.9674], ["O", 0.8513, 0.879, 0.7258], ["O", 0.1721, 0.8135, 0.9661], ["O", 0.0001, 0.8317, 0.673], ["O", 0.217, 0.5423, 0.9207], ["Ta", 0.6846, 0.3318, 0.6665], ["O", 0.8361, 0.6737, 0.6272], ["O", 0.9965, 0.6421, 0.8128], ["Ta", 0.6243, 0.3773, 0.745], ["Ta", 0.099, 0.5509, 0.722], ["O", 0.2642, 0.0519, 0.8065], ["O", 0.7315, 0.2685, 0.7662], ["O", 0.0079, 0.231, 0.9107], ["O", 0.1422, 0.8191, 0.6251], ["Al", 0.3914, 0.8752, 0.6591], ["O", 0.1503, 0.3186, 0.9644], ["O", 0.974, 0.8137, 0.9137], ["O", 0.6568, 0.9957, 0.7272], ["O", 0.5543, 0.8441, 0.8255], ["Al", 0.2282, 0.9034, 0.7139], ["Ta", 0.1478, 0.0863, 0.8367], ["Al", 0.313, 0.9499, 0.943], ["Al", 0.5258, 0.4813, 0.9035], ["O", 0.3379, 0.6694, 0.6269], ["O", 0.4598, 0.496, 0.9651], ["O", 0.7665, 0.5356, 0.7662], ["O", 0.0109, 0.1282, 0.8257], ["O", 0.2124, 0.7107, 0.6678], ["O", 0.3564, 0.5194, 0.6779], ["O", 0.0378, 0.4817, 0.7629], ["Al", 0.4163, 0.6895, 0.8045], ["O", 0.4203, 0.5304, 0.8101], ["O", 0.8408, 0.6793, 0.9656], ["O", 0.4608, 0.7667, 0.8848], ["O", 0.6969, 0.5654, 0.821], ["O", 0.8134, 0.14, 0.626], ["O", 0.4823, 0.0385, 0.7925], ["Al", 0.7014, 0.0056, 0.6505], ["O", 0.3273, 0.9821, 0.6809], ["O", 0.5168, 0.5243, 0.8677], ["O", 0.4982, 0.2899, 0.674], ["O", 0.9178, 0.2778, 0.7271], ["Al", 0.1518, 0.7436, 0.8376], ["O", 0.5297, 0.5248, 0.6269], ["Al", 0.6761, 0.6796, 0.6414], ["O", 0.9926, 0.0115, 0.9638], ["Al", 0.1184, 0.9259, 0.8921], ["O", 0.1648, 0.1195, 0.6805], ["O", 0.5453, 0.4642, 0.723], ["O", 0.919, 0.8302, 0.7858], ["Al", 0.4386, 0.1016, 0.8238], ["O", 0.4705, 0.9884, 0.9626], ["O", 0.0016, 0.5046, 0.9634], ["Al", 0.1734, 0.6517, 0.9468], ["Ta", 0.9822, 0.9567, 0.7539], ["O", 0.8332, 0.9683, 0.919], ["O", 0.6783, 0.3315, 0.6266], ["O", 0.494, 0.9837, 0.6285], ["Al", 0.6979, 0.8602, 0.7001], ["O", 0.549, 0.8824, 0.6742], ["O", 0.5386, 0.3184, 0.9038], ["O", 0.6881, 0.8241, 0.9645], ["O", 0.3007, 0.2661, 0.8425], ["Al", 0.0, 0.0012, 0.6645], ["Al", 0.9746, 0.1494, 0.9443], ["Al", 0.8394, 0.3497, 0.9469], ["O", 0.4299, 0.9728, 0.8491], ["Al", 0.3223, 0.1424, 0.665], ["O", 0.8311, 0.9901, 0.6754], ["Al", 0.8426, 0.6456, 0.7963], ["Ta", 0.8956, 0.2581, 0.7681], ["O", 0.548, 0.7265, 0.721], ["Ta", 0.2159, 0.5164, 0.6543], ["O", 0.0652, 0.0493, 0.8765], ["O", 0.3391, 0.1516, 0.9622], ["O", 0.8468, 0.5201, 0.6727], ["O", 0.5445, 0.2745, 0.8409], ["O", 0.3704, 0.9277, 0.7389]]}, "definitions": "The barrier for holes is the channel's valence edge less the insulator's, and that for electrons is the insulator's conduction edge less the channel's. By our own rule, the glass's valence edge passes over one filled level for every 20 anions, which in oxides usually puts it 0.2 to 0.7 eV under the highest, and with nitrogen can put it further. Its conduction edge passes over up to as many empty levels that are spread over fewer than ten atoms.", "run_times": ["r²SCAN and HSE06 on the channel's crystal (8 atoms): 8 s on 16 vCPUs (Intel Xeon).", "melt, quench and vibrations of the glass with PET-MAD, 6 runs (112 atoms): 2,034 to 2,178 s each on 4 vCPUs (AMD EPYC).", "r²SCAN relaxation of the glass in the DFT code, 6 runs (112 atoms): 104 to 454 s each on 16 vCPUs (AMD EPYC, Intel Xeon).", "levels of the glass in the DFT code, once with HSE06 and twice with dielectric-dependent PBE0, 6 runs (112 atoms): 170 to 621 s each on 16 vCPUs (AMD EPYC, Intel Xeon).", "melt and quench of the insulator on the channel with PET-MAD, 10 runs (292 atoms): 1,014 to 2,897 s each on 16 vCPUs (AMD EPYC, Intel Xeon).", "r²SCAN relaxation of the stack in the DFT code, 10 runs (388 atoms): 188 to 402 s each on 16 vCPUs (AMD EPYC, Intel Xeon)."]}